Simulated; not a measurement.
{"formula": "Cr4P3", "space_group": "C2/m", "property": "electric field gradients and quadrupole couplings", "method": {"name": "r²SCAN", "program": "dft", "known_error": "In our tests on 74 crystals, none a known magnet or with a U, 83 quadrupole couplings lay typically 10% from the measured ones, but small ones can be far off, and in four salts with nearly degenerate d orbitals Fe's Mössbauer splittings were mostly 1.6 to 3 times too large."}, "notes": ["The gradients are for atoms at rest. Vzz is the tensor's principal value of largest size. A coupling is the size of eQVzz/h, for the isotope's tabulated quadrupole moment Q (Stone, IAEA, INDC(NDS)-0833, 2021). A site's number counts its element's sites in the structure's order.", "The gradients are those of the magnetic state, whose order, uneven filling of the orbitals or slight distortion can give a site a gradient or an asymmetry that the structure's symmetry forbids. Where it makes a site's atoms differ, the largest is given. An NQR line leaves out the hyperfine field of that order, which would split it.", "The remaining notes are on the crystal's structure and ground state.", "r²SCAN can give a metal moments that are too large, or that the real one lacks, and can choose the wrong order.", "r²SCAN's large moments on Cr made several metals' volumes over 5% too large in our tests."], "caution": "Some of these results are doubtful; see the notes after them.", "structure": {"cell": {"a": 12.758, "b": 3.486, "c": 8.844, "beta": 100.48}, "sites": [["Cr", "2a", 0, 0, 0], ["Cr", "2c", 0, 0, 0.5], ["Cr", "4i", 0.2215, 0, 0.1677], ["Cr", "4i", 0.3462, 0, 0.5622], ["Cr", "4i", 0.4339, 0, 0.2716], ["P", "4i", 0.064, 0, 0.2731], ["P", "4i", 0.1777, 0, 0.6453], ["P", "4i", 0.3621, 0, 0.0064]], "relaxed_in": "r²SCAN", "starting_structure": "a guess, made by putting other elements into another crystal's structure, and relaxing or resizing it with learned potentials"}, "values": {"sites": {"Cr1": {"Vzz_1e21_V_per_m2": -2.73, "asymmetry": 0.75, "Vzz_axis": "at 26° to its shortest bond (to P)", "isotope": "53Cr", "quadrupole_coupling_size_MHz": 9.9, "highest_NQR_line_MHz": 5.39}, "Cr2": {"Vzz_1e21_V_per_m2": -2.32, "asymmetry": 0.05, "Vzz_axis": "towards a neighbouring P", "isotope": "53Cr", "quadrupole_coupling_size_MHz": 8.43, "highest_NQR_line_MHz": 4.22}, "Cr3": {"Vzz_1e21_V_per_m2": -3.81, "asymmetry": 0.05, "Vzz_axis": "along a", "isotope": "53Cr", "quadrupole_coupling_size_MHz": 13.8, "highest_NQR_line_MHz": 6.91}, "Cr4": {"Vzz_1e21_V_per_m2": -3.75, "asymmetry": 0.63, "Vzz_axis": "towards a neighbouring P", "isotope": "53Cr", "quadrupole_coupling_size_MHz": 13.6, "highest_NQR_line_MHz": 7.24}, "Cr5": {"Vzz_1e21_V_per_m2": -4.51, "asymmetry": 0.2, "Vzz_axis": "at 18° to its shortest bond (to P)", "isotope": "53Cr", "quadrupole_coupling_size_MHz": 16.4, "highest_NQR_line_MHz": 8.24}, "P1": {"Vzz_1e21_V_per_m2": -1.33, "asymmetry": 0.63}, "P2": {"Vzz_1e21_V_per_m2": -1.47, "asymmetry": 0.0}, "P3": {"Vzz_1e21_V_per_m2": -2.28, "asymmetry": 0.15}}}, "ground_state": {"method": "r²SCAN", "program": "dft", "energy_above_hull_meV_per_atom": 0, "magnetic_order": "antiferromagnetic"}, "notes_on_the_results": {"notes": ["By Löwdin's projections, Cr3's d orbitals hold 5.01 electrons, and dxy + dx²−y² − (dxz + dyz)/2 − dz² is −0.08, with z along the axis of Vzz; Cr4's d orbitals hold 5.10 electrons, and dxy + dx²−y² − (dxz + dyz)/2 − dz² is −0.12, with z along the axis of Vzz; Cr5's d orbitals hold 5.11 electrons, and dxy + dx²−y² − (dxz + dyz)/2 − dz² is −0.14, with z along the axis of Vzz. These counts move charge from anions to cations, so they compare only between sites with like neighbours, and to about 0.03 electron. A positive imbalance makes Vzz more positive, but uneven p orbitals, which aren't counted, often outweigh it.", "At P1, P2 and P3, a coarser mesh of k-points may change the gradient by up to a quarter, or by 0.04 × 10²¹ V/m² where it is small.", "The remaining notes are on the crystal's structure and ground state.", "Learned potentials relaxed some other structures of this formula and put them higher, and DFT didn't calculate them, so one may still be lower."]}, "run_times": {"this_property": ["r²SCAN single point with electric field gradients, 2 runs (28 atoms, spin-polarised): 90 s (140 k-points) and 2.5 min (264 k-points) on 16 vCPUs.", "r²SCAN single point (28 atoms, 240 k-points, spin-polarised): 2.9 min on 16 vCPUs (AMD EPYC).", "Together these used 1.8 vCPU-hours."]}}